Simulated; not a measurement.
{"formula": "Co2PdPt8", "space_group": "C2/m", "property": "Bader charges", "method": {"name": "r²SCAN, with Bader's analysis of the density", "program": "our DFT code", "known_error": "In our tests on over 100 crystals, our DFT code's and VASP's mean charges of an element differed by 0.01 e in the median, and by about 0.3 e at most, in perchlorates, where our DFT code's match a calculation with all the electrons."}, "notes": ["Sites are numbered by element in the order of the structure's list, and are given only where an element's atoms differ by 0.05 e or more.", "A Bader charge is not an oxidation state: in a salt it's usually smaller, and in an alloy it also counts how the atoms share the space.", "Our own script averages the atoms' charges, and gives any maximum of the density on a bond between two like atoms of a non-metal or metalloid to those atoms.", "Electrons between the atoms, as in an electride, count as an atom's unless the density has a maximum there.", "The values leave out spin–orbit coupling.", "The remaining notes are on the crystal's structure and ground state.", "r²SCAN puts the magnetic metals Cr, Fe and Co too low in energy beside many of their compounds, so one that has been made can seem unstable, most of all where that element is among its competing phases.", "r²SCAN can give a metal moments that are too large, or that the real one lacks, and can choose the wrong order."], "structure": {"cell": {"a": 14.081, "b": 3.856, "c": 6.15, "beta": 105.06}, "sites": [["Co", "4i", 0.2716, 0, 0.3651], ["Pd", "2a", 0, 0, 0], ["Pt", "4i", 0.098, 0, 0.4583], ["Pt", "4i", 0.1828, 0, 0.9146], ["Pt", "4i", 0.357, 0, 0.8012], ["Pt", "4i", 0.4508, 0, 0.2755]], "relaxed_in": "r²SCAN", "starting_structure": "a calculated one from the Alexandria database"}, "values": {"mean_charges_e": {"Co": 0.72, "Pd": 0.14, "Pt": -0.2}, "charges_of_unlike_sites_e": {"Pt1": -0.23, "Pt2": -0.18, "Pt3": -0.24, "Pt4": -0.14}, "mean_basin_volumes_Å3": {"Co": 9.8, "Pd": 13.8, "Pt": 16.0}}, "ground_state": {"method": "r²SCAN", "program": "our DFT code", "energy_above_hull_meV_per_atom": 23, "magnetic_order": "ferromagnetic"}, "run_times": {"this_property": ["Our DFT code, r²SCAN single point with Bader charges, with its SCF unconverged (11 atoms, 588 k-points, spin-polarised): 5.9 min on 16 vCPUs (AMD EPYC).", "Our DFT code, r²SCAN single point with Bader charges (11 atoms, 588 k-points, spin-polarised): 4.4 min on 32 vCPUs (AMD EPYC).", "Together these used 3.9 vCPU-hours."]}}